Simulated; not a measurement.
{"formula": "Mg30FeCrO32", "space_group": "Pmmm", "property": "refractive index and optical absorption", "method": {"name": "r²SCAN+U by independent particles, moved to HSE06's gap, without excitons, local fields, phonons or spin–orbit coupling", "program": "dft", "known_error": "We have no test on magnets, and in our tests on 54 other crystals with direct gaps over 1.2 eV, it missed the refractive index measured below the gap by 3% on average."}, "notes": ["In a magnet one shift for all transitions is crude, and those within an ion's own shell, which colour many such crystals, are missing.", "The onsets share the error of HSE06's gap. In our tests on 44 magnetic insulators of 3d metals, HSE06 missed the measured gap, mostly an edge of absorption, by 0.7 eV on average, and was usually too wide.", "Coordinates of k are in the reciprocal axes of the conventional cell.", "The remaining notes are on the crystal's structure and ground state.", "In our tests on oxides, the gap in r²SCAN with a U missed measured ones by 0.5 eV on average, and was about as often too wide as too narrow.", "r²SCAN+U can choose the wrong magnetic order, or give one to a crystal that really has none.", "With a U, an order of the d orbitals can distort a crystal far more than it really does."], "caution": "Some of these results are doubtful; see the notes after them.", "structure": {"cell": {"a": 8.384, "b": 8.439, "c": 8.48}, "sites": [["Mg", "1a", 0, 0, 0], ["Mg", "1b", 0.5, 0, 0], ["Mg", "1c", 0, 0, 0.5], ["Mg", "1d", 0.5, 0, 0.5], ["Mg", "1e", 0, 0.5, 0], ["Mg", "1h", 0.5, 0.5, 0.5], ["Mg", "4u", 0, 0.25, 0.2485], ["Mg", "4v", 0.5, 0.2504, 0.2498], ["Mg", "4w", 0.2501, 0, 0.25], ["Mg", "4x", 0.2492, 0.5, 0.2493], ["Mg", "4y", 0.2501, 0.2484, 0], ["Mg", "4z", 0.2501, 0.2485, 0.5], ["Fe", "1f", 0.5, 0.5, 0], ["Cr", "1g", 0, 0.5, 0.5], ["O", "2i", 0.2495, 0, 0], ["O", "2j", 0.2505, 0, 0.5], ["O", "2k", 0.2523, 0.5, 0], ["O", "2l", 0.2466, 0.5, 0.5], ["O", "2m", 0, 0.2482, 0], ["O", "2n", 0, 0.2448, 0.5], ["O", "2o", 0.5, 0.243, 0], ["O", "2p", 0.5, 0.2501, 0.5], ["O", "2q", 0, 0, 0.2497], ["O", "2r", 0, 0.5, 0.2364], ["O", "2s", 0.5, 0, 0.2511], ["O", "2t", 0.5, 0.5, 0.258], ["O", "8A", 0.25, 0.2505, 0.2501]], "relaxed_in": "r²SCAN+U (U = 2.5 eV on Fe and 1 eV on Cr)", "starting_structure": "a calculated one from the Materials Project"}, "values": {"refractive_index_at_long_wavelengths": 1.7, "electronic_permittivity": 2.89, "refractive_index_at_589_nm": 1.72, "birefringence_at_long_wavelengths": 0.003, "birefringence_at_589_nm": 0.004, "abbe_number": 57, "onset_of_direct_absorption_at_1_per_μm_eV": 3.63, "onset_above_band_gap_eV": 0.83, "onset_of_direct_absorption_at_10_per_μm_eV": 7.05, "direct_absorption_at_589_nm_per_μm": 0, "efficiency_of_an_ideal_solar_cell_0.5_μm_thick_by_direct_absorption_percent": 0.9}, "ground_state": {"method": "r²SCAN+U", "program": "dft", "energy_above_hull_meV_per_atom": 30, "magnetic_order": "ferrimagnetic"}, "notes_on_the_results": {"notes": ["Every transition is moved up by 1.25 eV, which makes the least direct gap 2.85 eV, as in HSE06. The band gap in HSE06 is 2.80 eV, and without phonons nothing is absorbed between the two. The calculated cell is nearly 32 copies of a smaller one, whose bands it folds together, so the least direct gap here may be an indirect gap of that smaller cell.", "The transition across r²SCAN+U's least direct gap, at the zone-boundary point k = (0.5, 0.5, 0.5) in this cell's folded zone, is forbidden or nearly so: its Kane energy 2|p|²/m is under 0.01 eV. No transition at that point up to 3.0 eV higher has a mean Kane energy of 1 eV.", "Direct absorption that is under 1 per μm, but can still matter in a thick piece, begins at the least direct gap of 2.85 eV.", "Some polarisation reaches 1 per μm at 2.89 eV, but from 3.67 to 4.85 eV none does, and only at 6.77 eV do they all. By axis, it is first reached at 3.63 eV along a, 6.63 eV along b and 2.89 eV along c. In between, the strongest absorption falls back to 0.00 per μm, at 3.02 eV.", "Sunlight (AM1.5G) offers 3.1 mA/cm² above the band gap of 2.80 eV, of which a film 500 nm thick on a mirror, with no reflection at its front, absorbs 0.4 by direct transitions. With only the radiative loss of a perfect absorber with that gap, a film's efficiency would be 0.9%.", "A weaker band lies below the main absorption, and the onset at 1 per μm may be either's.", "The remaining notes are on the crystal's structure and ground state.", "The crystal's relaxation began in space group P4/mmm with 64 atoms in the primitive cell, and didn't keep that symmetry.", "The lowest calculated mixture of competing phases rests on the fitted energy of Fe, with which that metal's compounds are usually off by 0.1 eV for each of its atoms, and seldom by over 0.3. Alloys and other metal-rich compounds of Fe are left out in r²SCAN+U, and one of them might lower the mixture."]}, "run_times": {"this_property": ["HSE06 single point with band energies (64 atoms, 8 k-points, bands at 4 k-points, spin-polarised): 90 s on 32 vCPUs (Intel Xeon).", "r²SCAN+U single point with independent-particle optics (64 atoms, 96 k-points, 48-point k-mesh for the optics, 420 bands, k·p interpolation between the k-points, spin-polarised): 8.8 min on 16 vCPUs (Intel Xeon).", "r²SCAN+U single point with independent-particle optics (64 atoms, 96 k-points, 1 k-point for the optics, 92 empty bands, spin-polarised): 7.0 min on 16 vCPUs (Intel Xeon).", "Together these used 5.0 vCPU-hours."]}}